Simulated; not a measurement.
{"formula": "Re3P4", "space_group": "C2/m", "property": "shifts of the vibrations at Γ with pressure", "method": {"name": "harmonic modes at Γ, from force constants by perturbation theory in r²SCAN, in cells with 2% less and more volume, with the shape and atoms relaxed", "program": "The DFT code, with our own scripts for the modes and their slopes", "known_error": "In our only test on a metal, Sb, the slope was nearly twice the measured one, while in 14 insulators without moments, half of 62 measured slopes, all under 10 cm⁻¹ per GPa, were met within 0.4."}, "notes": ["A Grüneisen parameter is −d ln ν/d ln V, and a slope is that times the frequency over the bulk modulus, both at zero pressure and 0 K.", "In our tests, two codes' Grüneisen parameters differed by up to 0.15 for lines above 170 cm⁻¹, and mostly by up to 0.4 for those from 90 to 150, and none under 90 was compared. For a line near 90 cm⁻¹ that pressure softens fast, they were −5.9 and −4.4.", "In our tests on 20 non-magnetic metals in r²SCAN, 1.5 times the k-points along each axis changed the highest line's Grüneisen parameter by 3% or less in 18, and by 10 and 14% in the other two.", "The cell's angles change too, so the axes' changes needn't add up to the volume's.", "The k-points can move a metal's low modes far: in our tests a denser mesh raised one by half in one metal, and made a large imaginary one real in another.", "The values leave out spin–orbit coupling."], "caution": "Some of these results are doubtful; see the notes after them.", "values": {"highest_mode_slope_cm-1_per_GPa": 2.9, "highest_mode_gruneisen_parameter": 1.25, "least_gruneisen_parameter_of_modes_from_50_cm-1": 0.45, "modes": [{"frequency_cm-1": 137, "symmetry": "Au", "allowed_in": "infrared", "gruneisen_parameter": 1.4, "slope_cm-1_per_GPa": 0.9, "kinetic_energy_and_motion": "Re 98%"}, {"frequency_cm-1": 149, "symmetry": "Bu", "allowed_in": "infrared", "gruneisen_parameter": 1.3, "slope_cm-1_per_GPa": 1.0, "kinetic_energy_and_motion": "Re 98%"}, {"frequency_cm-1": 164, "symmetry": "Bg", "allowed_in": "Raman", "gruneisen_parameter": 1.1, "slope_cm-1_per_GPa": 0.9, "kinetic_energy_and_motion": "Re 91%"}, {"frequency_cm-1": 170, "symmetry": "Ag", "allowed_in": "Raman", "gruneisen_parameter": 0.45, "slope_cm-1_per_GPa": 0.4, "kinetic_energy_and_motion": "Re 88%"}, {"frequency_cm-1": 182, "symmetry": "Bu", "allowed_in": "infrared", "gruneisen_parameter": 1.21, "slope_cm-1_per_GPa": 1.1, "kinetic_energy_and_motion": "Re 92%"}, {"frequency_cm-1": 211, "symmetry": "Ag", "allowed_in": "Raman", "gruneisen_parameter": 1.37, "slope_cm-1_per_GPa": 1.5, "kinetic_energy_and_motion": "Re 99%"}, {"frequency_cm-1": 251, "symmetry": "Au", "allowed_in": "infrared", "gruneisen_parameter": 1.93, "slope_cm-1_per_GPa": 2.5, "kinetic_energy_and_motion": "P 84%, Re 16%; stretches Re–P"}, {"frequency_cm-1": 269, "symmetry": "Bu", "allowed_in": "infrared", "gruneisen_parameter": 1.58, "slope_cm-1_per_GPa": 2.2, "kinetic_energy_and_motion": "P 86%; stretches Re–P"}, {"frequency_cm-1": 280, "symmetry": "Ag", "allowed_in": "Raman", "gruneisen_parameter": 3.75, "slope_cm-1_per_GPa": 5.4, "kinetic_energy_and_motion": "P 95%"}, {"frequency_cm-1": 280, "symmetry": "Au", "allowed_in": "infrared", "gruneisen_parameter": 0.6, "slope_cm-1_per_GPa": 0.9, "kinetic_energy_and_motion": "P 96%"}, {"frequency_cm-1": 283, "symmetry": "Bg", "allowed_in": "Raman", "gruneisen_parameter": 0.83, "slope_cm-1_per_GPa": 1.2, "kinetic_energy_and_motion": "P 92%"}, {"frequency_cm-1": 318, "symmetry": "Bg", "allowed_in": "Raman", "gruneisen_parameter": 1.24, "slope_cm-1_per_GPa": 2.0, "kinetic_energy_and_motion": "P 99%; stretches Re–P"}, {"frequency_cm-1": 321, "symmetry": "Bu", "allowed_in": "infrared", "gruneisen_parameter": 1.09, "slope_cm-1_per_GPa": 1.8, "kinetic_energy_and_motion": "P 85%; stretches Re–P"}, {"frequency_cm-1": 330, "symmetry": "Ag", "allowed_in": "Raman", "gruneisen_parameter": 1.43, "slope_cm-1_per_GPa": 2.4, "kinetic_energy_and_motion": "P 96%; stretches Re–P"}, {"frequency_cm-1": 388, "symmetry": "Bu", "allowed_in": "infrared", "gruneisen_parameter": 1.33, "slope_cm-1_per_GPa": 2.6, "kinetic_energy_and_motion": "P 88%; stretches Re–P"}, {"frequency_cm-1": 426, "symmetry": "Ag", "allowed_in": "Raman", "gruneisen_parameter": 1.08, "slope_cm-1_per_GPa": 2.3, "kinetic_energy_and_motion": "P 97%; stretches Re–P"}, {"frequency_cm-1": 429, "symmetry": "Bu", "allowed_in": "infrared", "gruneisen_parameter": 1.27, "slope_cm-1_per_GPa": 2.8, "kinetic_energy_and_motion": "P 95%; stretches Re–P"}, {"frequency_cm-1": 458, "symmetry": "Ag", "allowed_in": "Raman", "gruneisen_parameter": 1.25, "slope_cm-1_per_GPa": 2.9, "kinetic_energy_and_motion": "P 98%; stretches Re–P"}], "bulk_modulus_GPa": 196, "percent_change_of_axes_for_1_percent_of_volume": {"a": 0.31, "b": 0.41, "c": 0.28}}, "structure": {"cell": {"a": 12.188, "b": 3.031, "c": 6.039, "beta": 113.85}, "sites": [["Re", "2a", 0, 0, 0], ["Re", "4i", 0.2637, 0, 0.3189], ["P", "4i", 0.086, 0, 0.4363], ["P", "4i", 0.3512, 0, 0.0235]], "relaxed_in": "r²SCAN", "starting_structure": "a calculated one from the Materials Project"}, "ground_state": {"method": "r²SCAN", "program": "dft", "energy_above_hull_meV_per_atom": 0, "magnetic_order": "none"}, "notes_on_the_results": {"notes": ["If it's really a metal, free electrons largely hide the infrared lines.", "A separate calculation of its harmonic spectrum, by frozen waves, found no imaginary mode at its own wavevectors."]}, "run_times": {"this_property": ["r²SCAN relaxation in a fixed cell, 7 runs (7 atoms, 864 k-points): from 9 s (5 steps) to 50 s (6 steps) on 16 vCPUs, summing to 2.9 min.", "r²SCAN DFPT Γ-point phonons with their ground state, 3 runs (7 atoms, 864 k-points): 5.5 to 23 min each on 16 vCPUs, summing to 34 min.", "Together these used 9.9 vCPU-hours."]}}